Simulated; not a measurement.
{"formula": "BaPdS2", "space_group": "Cmcm", "property": "point defect", "of": {"defect": "interstitial S"}, "method": {"name": "HSE06 supercell at one k-point, with the atoms held where r²SCAN+rVV10 left them after a search in PBEsol, and corrected for its size", "program": "VASP 6.6.1, with our DFT code for the band gap and the permittivities, and pydefect 0.10.1 for the correction", "known_error": "This sort of defect wasn't checked systematically, but donors' levels deeper than 0.1 eV were 0.3 eV from measured ones on average, and anion vacancies' 0.5 eV."}, "notes": ["Only its likeliest places were calculated, so a lower one may have been missed. Only the nearest neighbours are listed, so longer bonds may be left out."], "caution": "Some of these results are doubtful; see the notes after them.", "structure": {"cell": {"a": 6.782, "b": 10.663, "c": 5.6}, "sites": [["Ba", "4c", 0, 0.3496, 0.25], ["Pd", "4a", 0, 0, 0], ["S", "8g", 0.2374, 0.0965, 0.25]], "relaxed_in": "r²SCAN+rVV10", "starting_structure": "a calculated one from the Materials Project"}, "values": {"host_band_gap_eV": 1.19, "stable_charges": [2, 0], "transition_levels": [{"charges": "+2/0", "above_valence_band_eV": 0.01, "below_conduction_band_eV": 1.18}]}, "ground_state": {"method": "r²SCAN+rVV10", "program": "our DFT code", "energy_above_hull_meV_per_atom": 15, "magnetic_order": "none"}, "notes_on_the_results": {"notes": ["Charges from +2 to −2 were calculated, in a supercell of 48 atoms whose images lie 10.7 Å apart. There, at one mean-value k-point, away from Γ, VASP relaxed 17 defect structures with PBEsol, and then, with r²SCAN+rVV10, the best at each charge that the defect held. A relaxation stops, often at its first step in the second functional, once it is predicted to gain under 4 meV more in the first or 8 meV in the second, and that gain is counted. One that runs out of steps may have up to 50 meV left. The size correction (after Kumagai and Oba) uses a static permittivity of 10 to 27 by axis, from our DFT code's perturbation theory with r²SCAN. That functional gives this crystal a direct gap of only 0.32 eV, so the permittivity is a rough one, from a coarse k-mesh that avoids the points of high symmetry.", "VASP then ran HSE06 on five of the defect's structures and on the perfect cell, with the atoms held. Those are the states that were stable in r²SCAN or might become so, and the hybrid hasn't tested any other charge. The valence-band top is the perfect cell's highest level, moved by r²SCAN's step from its k-point to the true top, and the gap of 1.2 eV is HSE06's by our DFT code.", "As the Fermi level rises through the gap, the defect's charge goes from +2 to 0. (+2/0) lies 0.01 eV above the valence-band top and 1.18 eV below the conduction-band bottom. It takes more than one electron at once (negative U), and there the charge +1 lies 0.23 eV higher. No negative state was found to be stable in the gap.", "Counting from the valence-band top, the study from r²SCAN+rVV10's energies, in the same gap, has (+2/0) at 0.04 eV.", "At a charge of 0, it has 1 S at 2.08 Å. At a charge of +2, it has 2 S at 2.13 Å.", "That near the valence-band top, and at so high a charge, (+2/0) may not lie in the gap at all, given the error of the correction for the cell's size.", "The remaining notes are on the crystal's structure and ground state.", "In r²SCAN+rVV10, a gap as narrow as this crystal's is often half the real one, or less."]}, "run_times": {"this_property": ["Our DFT code, r²SCAN single point, 2 runs (8 atoms): 9 s (48 k-points) and 11 s (192 k-points) on 4 vCPUs (AMD EPYC).", "Our DFT code, r²SCAN single point with band energies, 3 runs (8 atoms): from 6 s (105 k-points, bands at 4 k-points) to 20 s (120 k-points, bands at 108 k-points) on 4 vCPUs (AMD EPYC), summing to 37 s.", "Our DFT code, HSE06 single point with band energies (8 atoms, 105 k-points, bands at 1 k-point): 78 s on 16 vCPUs (AMD EPYC).", "Our DFT code, r²SCAN DFPT permittivity and Born charges with their ground state (8 atoms, 48 k-points): 3.3 min on 4 vCPUs (AMD EPYC).", "Our DFT code, r²SCAN DFPT Γ-point phonons with their ground state (8 atoms, 48 k-points): 5.0 min on 16 vCPUs (AMD EPYC).", "pydefect, finite-size charge corrections, 21 runs: 2 to 3 s each on 4 vCPUs, summing to 45 s.", "Its runs, timed or not, include those on the perfect crystal, and the semilocal search for the defect's structures."]}}